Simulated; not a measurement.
{"formula": "Cs3K(NO3)2", "space_group": "P-3m1", "property": "refractive index and optical absorption", "method": {"name": "r²SCAN by independent particles, moved to HSE06's gap, without excitons, local fields, phonons or spin–orbit coupling", "program": "dft", "known_error": "We have no test on magnets, and in our tests on 54 other crystals with direct gaps over 1.2 eV, it missed the refractive index measured below the gap by 3% on average."}, "notes": ["In a magnet one shift for all transitions is crude, and those within an ion's own shell, which colour many such crystals, are missing.", "The onsets share the error of HSE06's gap. We have no test on such magnets, and in our tests on 44 magnetic insulators of 3d metals HSE06 missed the measured gap by 0.7 eV on average.", "The remaining notes are on the crystal's structure and ground state.", "r²SCAN can choose the wrong magnetic order, or give one to a crystal that really has none."], "caution": "The crystal's structure or ground state is in some doubt; see the notes after the results.", "structure": {"cell": {"a": 6.132, "c": 7.492}, "sites": [["Cs", "1a", 0, 0, 0], ["Cs", "2d", "1/3", "2/3", 0.318], ["K", "1b", 0, 0, 0.5], ["N", "2d", "1/3", "2/3", 0.7501], ["O", "6i", 0.2104, 0.7896, 0.7124]], "relaxed_in": "r²SCAN", "starting_structure": "a calculated one from the Alexandria database"}, "values": {"refractive_index_at_long_wavelengths": 1.62, "electronic_permittivity": 2.63, "refractive_index_at_589_nm": 1.65, "refractive_index_at_589_nm_by_polarisation": {"across c": 1.68, "along c": 1.59}, "birefringence_at_long_wavelengths": 0.094, "birefringence_at_589_nm": 0.092, "abbe_number": 20, "onset_of_direct_absorption_at_1_per_μm_eV": 3.02, "onset_above_band_gap_eV": 0.04, "onset_of_direct_absorption_at_10_per_μm_eV": 3.05, "direct_absorption_at_589_nm_per_μm": 0, "efficiency_of_an_ideal_solar_cell_0.5_μm_thick_by_direct_absorption_percent": 1.5}, "ground_state": {"method": "r²SCAN", "program": "dft", "energy_above_hull_meV_per_atom": 29, "magnetic_order": "antiferromagnetic"}, "notes_on_the_results": {"notes": ["Every transition is moved up by 1.21 eV, which makes the least direct gap 3.02 eV, as in HSE06. The band gap in HSE06 is 2.99 eV, and without phonons nothing is absorbed between the two.", "The transition across r²SCAN's least direct gap is weak: its Kane energy 2|p|²/m is 0.09 eV, as a mean over polarisations (0.00 across c and 0.26 along c). No transition at that point up to 3.0 eV higher has a mean Kane energy of 1 eV. But absorption is strong just above that gap, so the transition across the least direct gap doesn't describe the edge.", "Up to 10 eV, the mean ε₂, smoothed by 0.1 eV, has peaks of 2.1 at 5.7 eV, 1.2 at 6.3 eV and 2.0 at 9.4 eV.", "Sunlight (AM1.5G) offers 1.9 mA/cm² above the band gap of 2.99 eV, of which a film 500 nm thick on a mirror, with no reflection at its front, absorbs 0.6. With only the radiative loss of a perfect absorber with that gap, a film's efficiency would be 1.5%.", "The remaining notes are on the crystal's structure and ground state.", "Where a spin is spread over several atoms, as here, the gap in r²SCAN was typically about half of HSE06's in our tests."]}, "run_times": {"this_property": ["HSE06 single point with band energies (24 atoms, 36 k-points, bands at 3 k-points, spin-polarised): 1.8 min on 16 vCPUs (Intel Xeon).", "r²SCAN single point with independent-particle optics (24 atoms, 72 k-points, 176 bands, k·p interpolation between the k-points, spin-polarised): 47 s on 16 vCPUs (Intel Xeon).", "r²SCAN single point with independent-particle optics (24 atoms, 72 k-points, 1 k-point for the optics, 39 empty bands, spin-polarised): 18 s on 16 vCPUs (Intel Xeon).", "Together these used 46 vCPU-minutes."]}}